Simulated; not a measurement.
{"formula": "Sc3IrGe3", "space_group": "Cmcm", "property": "orbital make-up of the electronic states", "method": {"name": "r²SCAN, with Löwdin's projections of the states", "program": "our DFT code", "known_error": "In our tests on 61 crystals, our DFT code and VASP agreed within 0.05 eV on a centre and 1 point on a share nine times in ten, but another choice of orbitals often changes a share by 10 to 60% of itself, and typically moves a centre by 0.1 eV, or by 0.3 for an early metal's d and 0.7 for a metal's p."}, "notes": ["Our DFT code projects the states on free atoms' orbitals, made orthogonal by Löwdin's method, and our own script averages over energy, so counts and shares are approximate.", "A shell's centre is the mean energy of the middle 80% of its filled states, over all its element's atoms, and its marks are the means around their 10% and 90% points. Its count includes its share of the bonds, so a formally empty shell has one too.", "Energies are from the Fermi level, and states are counted down to −12 eV, or −17 for Sc 3d, Ge 4s and Ge 4p. A shell may have gaps between its marks, so its centre is a mean and needn't be a level. Weight in a distant band can pull a mark far out, and the centre too.", "Densities of states are of both spins, and are converged to about 5%, except beside narrow peaks and in dips. Those at the Fermi level are averaged over about 0.1 eV, so beside a steep edge they take in its tail.", "The rest of the states lies in shells that aren't named, such as most elements' outer s, or in no orbital, as between the atoms. Most metals' empty p shells aren't projected on, so their neighbours' counts and shares take in part of that weight.", "The d shell of Sc is wide enough to take in part of the neighbours' states, so its weight in the filled states and at the Fermi level can be too high.", "These states are calculated without spin–orbit coupling, which would split Ir 5d."], "caution": "The crystal's structure or ground state is in some doubt; see the notes after the results.", "structure": {"cell": {"a": 3.973, "b": 9.897, "c": 12.838}, "sites": [["Sc", "4c", 0, 0.0127, 0.25], ["Sc", "8f", 0, 0.2959, 0.0988], ["Ir", "4a", 0, 0, 0], ["Ge", "4c", 0, 0.7404, 0.25], ["Ge", "8f", 0, 0.4208, 0.5995]], "relaxed_in": "r²SCAN", "starting_structure": "a calculated one from the Alexandria database"}, "values": {"filled_shells": {"Sc 3d": {"electrons_per_atom": 1.9, "centre_eV": -2.01, "lower_mark_eV": -6.3, "upper_mark_eV": -0.2}, "Ir 5d": {"electrons_per_atom": 8.1, "centre_eV": -3.15, "lower_mark_eV": -5.2, "upper_mark_eV": -1.4}, "Ge 4s": {"electrons_per_atom": 1.3, "centre_eV": -9.42, "lower_mark_eV": -11.5, "upper_mark_eV": -4.9}, "Ge 4p": {"electrons_per_atom": 3.1, "centre_eV": -3.52, "lower_mark_eV": -7.1, "upper_mark_eV": -1.2}}, "states_at_the_fermi_level_per_eV_per_atom": 0.66, "mean_states_per_eV_per_atom_in_ranges_from_the_fermi_level": {"−1.5 to 0 eV": 0.48, "−0.3 to 0 eV": 0.55, "0 to 0.3 eV": 0.68, "0 to 1.5 eV": 0.58}, "shares_at_the_fermi_level_percent": {"Sc 3d": 66, "Ir 5d": 13, "Ge 4p": 12, "Ge 4s": 2, "the rest": 7}, "states_at_the_fermi_level_per_eV_per_atom_of_its_element": {"Sc 3d": 1.01, "Ir 5d": 0.61, "Ge 4s": 0.034, "Ge 4p": 0.18}}, "ground_state": {"method": "r²SCAN", "program": "our DFT code", "energy_above_hull_meV_per_atom": 79, "magnetic_order": "none"}, "notes_on_the_results": {"notes": ["Within 1.5 eV of the Fermi level the density of states, per eV and atom and averaged over about 0.1 eV, is highest (0.74) at +1.05 eV. Within 1.5 eV of the Fermi level it is lowest (0.35) at the upper end of that range.", "The remaining notes are on the crystal's structure and ground state.", "Another structure of this formula, one built by analogy with a form of Sc₃IrSi₃, in space group Pnma, lies 59 meV per atom below the crystal."]}, "run_times": {"this_property": ["Our DFT code, r²SCAN single point with density of states (14 atoms, 300 k-points, 1,620-point k-mesh for the density of states): 87 s on 16 vCPUs (Intel Xeon)."]}}